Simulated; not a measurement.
{"formula": "SrRu2Ge2B", "space_group": "P4/mmm", "property": "Mössbauer parameters", "of": {"nucleus": "99Ru"}, "method": {"name": "r²SCAN", "program": "dft", "known_error": "In our tests its isomer shifts missed 11 measured ones by 0.06 mm/s on average, of a range of 1.9."}, "notes": ["The parameters are for atoms at rest. Velocities are for the γ ray of 89.4 keV. The coupling is eQVzz, for the excited level's tabulated quadrupole moment Q of +231 mb (Stone, IAEA, INDC(NDS)-0833, 2021).", "The isomer shift is against Ru metal, from the density at the nucleus by a straight line that is fitted to the measured shifts of 11 sites. Four of those are complex ions, which we calculated in salts of our own choice. We haven't compared this nucleus's calculated couplings with measured ones."], "values": {"sites": {"Ru": {"isomer_shift_mm_per_s": -0.42, "quadrupole_coupling_mm_per_s": 0.4, "Vzz_1e21_V_per_m2": 5.21, "asymmetry": 0.3, "Vzz_axis": "at right angles to c"}}}, "structure": {"cell": {"a": 4.179, "c": 5.68}, "sites": [["Sr", "1a", 0, 0, 0], ["Ru", "2e", 0, 0.5, 0.5], ["Ge", "2h", 0.5, 0.5, 0.2336], ["B", "1b", 0, 0, 0.5]], "relaxed_in": "r²SCAN", "starting_structure": "a calculated one, made by putting other elements into a structure from the Materials Project or the Crystallography Open Database and relaxing it with the learned potential PET-OMat"}, "ground_state": {"method": "r²SCAN", "program": "dft", "energy_above_hull_meV_per_atom": 46, "magnetic_order": "none"}, "notes_on_the_results": {"notes": ["By Löwdin's projections, Ru's d orbitals hold 7.36 electrons, and dxy + dx²−y² − (dxz + dyz)/2 − dz² is +0.08, with z along the axis of Vzz. These counts move charge from anions to cations, so they compare only between sites with like neighbours, and to about 0.03 electron. A positive imbalance makes Vzz more positive, but uneven p orbitals, which aren't counted, often outweigh it."]}, "run_times": {"this_property": ["r²SCAN single point with electric field gradients (6 atoms, 3,920 k-points): 10 s on 16 vCPUs (AMD EPYC).", "r²SCAN single point with electric field gradients (6 atoms, 1,936 k-points): 18 s on 4 vCPUs (AMD EPYC).", "r²SCAN single point (6 atoms, 864 k-points): 17 s on 4 vCPUs (AMD EPYC).", "Together these used 5.0 vCPU-minutes."]}}